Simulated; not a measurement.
{"formula": "C16H14N2O3S2", "space_group": "P-1", "property": "orbital make-up of the electronic states", "method": {"name": "r²SCAN+rVV10, with Löwdin's projections of the states", "program": "our DFT code", "known_error": "In our tests on 61 crystals, our DFT code and VASP agreed within 0.05 eV on a centre and 1 point on a share nine times in ten, but another choice of orbitals often changes a share by 10 to 60% of itself, and typically moves a centre by 0.1 eV, or by 0.3 for an early metal's d and 0.7 for a metal's p."}, "notes": ["Our DFT code projects the states on free atoms' orbitals, made orthogonal by Löwdin's method, and our own script averages over energy, so counts and shares are approximate.", "A shell's centre is the mean energy of the middle 80% of its filled states, over all its element's atoms, and its marks are the means around their 10% and 90% points. Its count includes its share of the bonds, so a formally empty shell has one too.", "What a shell has below the lowest energy that is counted, as in the 2s bands of N, O and F, is left out, so its count can be short.", "Energies are from the valence-band top, and states are counted down to −12 eV. A shell may have gaps between its marks, so its centre is a mean and needn't be a level. Weight in a distant band can pull a mark far out, and the centre too.", "The shares of the highest filled and the lowest empty state are means over any states that are degenerate with them. Those within 0.3 eV can differ, since a flatter band nearby can outweigh that state.", "The rest of the states lies in shells that aren't named, such as most elements' outer s, or in no orbital, as between the atoms.", "The remaining notes are on the crystal's structure and ground state.", "In a crystal of molecules, the gap in r²SCAN+rVV10 was typically 35 to 45% narrower than by G₀W₀ in our tests."], "structure": {"cell": {"a": 7.033, "b": 7.729, "c": 13.938, "alpha": 83.02, "beta": 88.18, "gamma": 82.29}, "sites": [["C", "2i", 0.0223, 0.0304, 0.3584], ["C", "2i", 0.1504, 0.1423, 0.9652], ["C", "2i", 0.1634, 0.4583, 0.8995], ["C", "2i", 0.1672, 0.6829, 0.3529], ["C", "2i", 0.2246, 0.5119, 0.6015], ["C", "2i", 0.2301, 0.5279, 0.4998], ["C", "2i", 0.2593, 0.2915, 0.9303], ["C", "2i", 0.2636, 0.5955, 0.8633], ["C", "2i", 0.305, 0.3591, 0.6546], ["C", "2i", 0.3205, 0.3822, 0.455], ["C", "2i", 0.3195, 0.4071, 0.3528], ["C", "2i", 0.3962, 0.2165, 0.6093], ["C", "2i", 0.4046, 0.2288, 0.5101], ["C", "2i", 0.4373, 0.5995, 0.1096], ["C", "2i", 0.4599, 0.2656, 0.9263], ["C", "2i", 0.4633, 0.5644, 0.8581], ["H", "2i", -0.0036, 0.1852, 0.9672], ["H", "2i", 0.0083, 0.4819, 0.9025], ["H", "2i", -0.0049, 0.8427, 0.686], ["H", "2i", 0.1117, -0.0065, 0.6041], ["H", "2i", 0.1346, 0.0268, 0.4109], ["H", "2i", 0.1566, 0.6223, 0.6365], ["H", "2i", 0.1939, 0.0845, 0.0379], ["H", "2i", 0.1783, 0.0395, 0.9173], ["H", "2i", 0.188, 0.7244, 0.8395], ["H", "2i", 0.2994, 0.3479, 0.7328], ["H", "2i", 0.2825, 0.6202, 0.1145], ["H", "2i", 0.4606, 0.0994, 0.6535], ["H", "2i", 0.4783, 0.1241, 0.4726], ["H", "2i", 0.4638, 0.863, 0.0498], ["O", "2i", 0.2157, 0.2937, 0.1615], ["O", "2i", 0.4121, 0.2698, 0.3086], ["O", "2i", 0.4732, 0.9006, 0.8176], ["N", "2i", 0.1544, 0.6804, 0.4469], ["N", "2i", 0.2424, 0.549, 0.3019], ["S", "2i", 0.0923, 0.8727, 0.2751], ["S", "2i", 0.4116, 0.2641, 0.1906]], "relaxed_in": "r²SCAN+rVV10", "starting_structure": "a measured one from the Crystallography Open Database"}, "values": {"filled_shells": {"C 2p": {"electrons_per_atom": 2.8, "centre_eV": -5.1, "lower_mark_eV": -9.5, "upper_mark_eV": -1.5}, "H 1s": {"electrons_per_atom": 0.7, "centre_eV": -5.68, "lower_mark_eV": -9.9, "upper_mark_eV": -3.3}, "O 2p": {"electrons_per_atom": 4.5, "centre_eV": -4.64, "lower_mark_eV": -8.0, "upper_mark_eV": -2.7}, "N 2p": {"electrons_per_atom": 3.5, "centre_eV": -3.76, "lower_mark_eV": -9.3, "upper_mark_eV": -0.9}, "S 3p": {"electrons_per_atom": 2.6, "centre_eV": -3.81, "lower_mark_eV": -8.5, "upper_mark_eV": -0.2}}, "shares_within_0.3_eV_of_the_valence_band_top_percent": {"S 3p": 47, "C 2p": 34, "N 2p": 15, "H 1s": 3, "O 2p": 1, "the rest": 1}, "shares_within_0.3_eV_of_the_conduction_band_bottom_percent": {"C 2p": 71, "N 2p": 18, "O 2p": 3, "S 3p": 3, "H 1s": 1, "the rest": 5}, "shares_of_the_highest_filled_state_percent": {"S 3p": 41, "C 2p": 38, "N 2p": 16, "H 1s": 3, "O 2p": 1, "the rest": 1}, "shares_of_the_lowest_empty_state_percent": {"C 2p": 72, "N 2p": 16, "S 3p": 4, "O 2p": 3, "the rest": 4}}, "ground_state": {"method": "r²SCAN+rVV10", "program": "our DFT code", "energy_above_hull_meV_per_atom": 232, "magnetic_order": "none"}, "run_times": {"this_property": ["Our DFT code, r²SCAN+rVV10 single point with density of states (74 atoms, 48 k-points, 256-point k-mesh for the density of states): 6.0 min on 16 vCPUs (Intel Xeon)."]}}